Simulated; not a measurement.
{"material": "amorphous Ti₆₈Nb₃₂ oxide", "nominal_atomic_percent": {"Nb": 10.13, "O": 68.35, "Ti": 21.52}, "how_its_cells_were_made": "The learned potential PET-MAD-S 1.6 cooled 6 melts of about 99 atoms (starting temperature 3200 to 3500 K) at 70 to 77 K/ps, with its pressure corrected to DFT's, to 45% of their starting temperature, and then to 300 K in a few ps. VASP, in r²SCAN+rVV10 without spin, then relaxed each glass's atoms and volume at 0 K. Springs kept the hot anions from pairing. So fast a quench leaves more disorder than a real glass has, and the composition may really crystallise or unmix.", "cell": "Number 6 of 6. One cell's values scatter about the glass's.", "atoms_in_the_cell": {"Nb": 10, "O": 69, "Ti": 22}, "structure": {"method": "A learned potential's quench, last relaxed in r²SCAN+rVV10 by our DFT code.", "cubic_cell_side_angstrom": 10.756, "positions_angstrom": {"Nb": [[9.23, 7.03, 5.41], [10.69, 7.28, 9.69], [4.46, 9.78, 4.69], [10.56, 3.16, 5.2], [8.16, 10.72, 4.76], [2.42, 1.42, 3.95], [5.84, 8.28, 1.68], [4.4, 3.61, 0.72], [9.59, 5.34, 2.48], [9.6, 1.96, 2.44]], "O": [[1.2, 2.45, 10.29], [3.42, 2.99, 4.35], [1.63, 4.38, 8.03], [9.05, 6.82, 10.26], [7.71, 8.34, 1.98], [3.31, 5.68, 3.95], [10.14, 3.67, 1.29], [8.97, 8.85, 4.6], [0.43, 7.13, 5.34], [8.01, 7.09, 6.77], [5.38, 1.83, 8.68], [3.05, 8.22, 5.2], [10.02, 7.15, 2.38], [2.91, 0.53, 7.94], [3.84, 1.45, 0.11], [1.43, 8.04, 0.03], [10.36, 9.08, 9.14], [5.79, 6.47, 2.33], [7.76, 2.62, 8.18], [0.14, 0.77, 8.29], [5.39, 7.25, 8.12], [3.21, 8.48, 8.33], [0.66, 9.59, 6.4], [7.47, 5.37, 8.76], [4.82, 9.51, 6.46], [5.43, 6.71, 5.69], [0.88, 2.57, 3.47], [4.06, 8.12, 0.7], [10.28, 9.41, 0.97], [4.97, 4.59, 7.69], [4.43, 0.8, 3.88], [9.65, 1.4, 4.45], [5.94, 10.24, 1.65], [9.4, 3.74, 3.72], [5.88, 4.54, 0.16], [8.5, 6.05, 4.09], [2.72, 2.8, 1.95], [0.47, 9.39, 3.35], [3.39, 5.08, 1.48], [2.28, 0.21, 2.36], [8.9, 0.59, 9.73], [1.27, 4.4, 5.17], [8.17, 5.31, 1.33], [4.88, 8.42, 3.44], [9.76, 4.13, 9.19], [2.88, 6.21, 6.95], [5.43, 2.47, 2.06], [7.05, 1.62, 3.89], [7.21, 4.42, 6.51], [3.44, 6.36, 9.8], [2.53, 10.54, 5.01], [5.57, 2.2, 5.98], [5.71, 4.38, 4.11], [1.64, 10.52, 10.7], [5.08, 9.84, 9.59], [9.87, 5.01, 6.25], [6.49, 10.04, 4.7], [6.29, 7.42, 10.6], [0.01, 1.12, 1.36], [0.97, 5.67, 10.66], [8.06, 2.02, 1.35], [8.4, 0.19, 6.65], [2.21, 7.84, 2.31], [0.85, 5.21, 2.63], [1.29, 1.77, 5.72], [9.77, 2.65, 6.86], [0.21, 6.65, 7.99], [3.55, 3.69, 9.81], [8.6, 10.74, 2.75]], "Ti": [[2.08, 1.42, 0.76], [10.52, 10.57, 10.1], [0.26, 3.97, 10.45], [5.37, 2.64, 4.2], [6.01, 3.03, 7.46], [9.34, 8.9, 2.48], [8.75, 4.22, 7.68], [2.54, 6.76, 0.82], [4.54, 8.09, 9.6], [1.41, 0.41, 7.0], [3.98, 7.82, 6.86], [1.4, 9.33, 1.63], [2.28, 4.36, 3.2], [1.17, 5.57, 6.72], [9.01, 1.21, 8.02], [3.33, 5.01, 8.56], [7.29, 5.88, 10.53], [6.43, 6.03, 7.1], [5.04, 6.09, 3.94], [4.23, 0.62, 9.23], [6.69, 1.09, 2.13], [1.29, 8.78, 4.93]]}}, "density": {"method": "The volume that VASP's r²SCAN+rVV10 gave after the learned potential's quench.", "known_error": "It was 4% from the measured density (root mean square) in 45 oxide glasses and dense films.", "g_per_cm3": 4.12}, "thermal_conductivity": {"method": "Calculated by the harmonic theory of Allen and Feldman, in r²SCAN+rVV10 without spin, by our plane-wave PAW DFT code. That relaxed the cell's atoms again at its volume, to 0.003 eV/Å, and found its force constants by perturbation theory, at 500 eV and Γ. They were interpolated to 4×4×4 wavevectors, with the long-ranged forces of the Born charges. A mode's diffusivity sums its couplings to the others by the heat flux, and we gave that sum's delta function a Gaussian's standard deviation of 1.2 meV, which is four spacings of the lower half of the modes. The modes have Bose–Einstein statistics, and the structure is frozen at every temperature. Anharmonicity, the long free paths of sound waves, any electrons' heat and a film's interfaces are left out.", "known_error": "It usually reads low, and it failed its check on films. For about 55 bulk oxide glasses at room temperature, it gave a median 0.8 of the measured value, and 0.65 to 1.1 for eight in ten. About a quarter of those were measured as diffusivities, which we multiplied by our own heat capacities. For 19 oxide and nitride films the median was 0.8 too, but that range was 0.5 to 1.6, and it predicted the changes between one laboratory's films no better than assuming none. In–Zn and In–Ga–Zn oxides read 0.45 to 0.75, and no oxide of Hf or Zr could be checked. Other temperatures are nearly unchecked, and the cold values can be much lower still, as Si₃N₄'s was at 100 K.", "at_300_k_w_per_m_k": 0.998, "along_x_y_and_z_at_300_k_w_per_m_k": [0.979, 1.05, 0.964], "by_temperature_w_per_m_k": {"100 K": 0.467, "150 K": 0.669, "200 K": 0.816, "250 K": 0.921, "300 K": 0.998, "400 K": 1.1, "500 K": 1.15, "600 K": 1.19}}, "dielectric_response": {"method": "Perturbation theory in r²SCAN+rVV10 by our DFT code, on a shifted 2×2×2 mesh, with the ions' part from the harmonic modes at Γ. One soft mode can dominate that part in a cell.", "known_error": "These weren't themselves checked against measurements. In 356 oxide cells both constants were a median 2% above those of a method in VASP, whose static constant erred by about 25% against measured oxides. That one was 1.6 to 1.8 times too high for five of nine films with much La or Zr, and only 0.4 to 0.6 of the four highest measured constants, those of Nb₂O₅, SrTa₂O₆, LaLuO₃ and a bismuth borate.", "electronic_dielectric_constant": 5.25, "static_dielectric_constant": 26.3, "mean_born_charges_e": {"Nb": 6.32, "O": -2.62, "Ti": 5.35}}, "run_times": ["r²SCAN+rVV10 relaxation, perturbation theory with a field and Allen–Feldman sums in our DFT code (101 atoms): 560 s on 16 vCPUs (AMD EPYC)."]}